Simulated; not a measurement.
{"formula": "MgFeV(P2O7)2", "space_group": "P1", "property": "surface energy and band edges", "of": {"face": "(0 1 -1)", "terminations": ["FeO2, with O at 0.15 Å beneath it as cut", "O, with 2 O at 0.18 Å beneath it as cut"]}, "method": {"name": "r²SCAN+U (U = 2.5 eV on Fe and 1 eV on V) on a slab", "program": "dft"}, "notes": ["The cut breaks 4.1 Fe–O (1.90 to 2.09 Å), 2.0 Mg–O (2.07 Å) and 2.0 V–O (2.08 Å) bonds per nm², for the two new faces together.", "The slab's two sides differ, so its energy and stress are their means, and any pair of numbers is in the order of the terminations.", "With a U, the d or f electrons at a face may have several states, and no other was sought.", "The slab is bare and stoichiometric. A learned potential (PET-OMat) chose its cut.", "The remaining notes are on the crystal's structure and ground state.", "In our tests on oxides, the gap in r²SCAN with a U missed measured ones by 0.5 eV on average, and was about as often too wide as too narrow.", "r²SCAN+U can choose the wrong magnetic order, or give one to a crystal that really has none."], "caution": "Some of these results are doubtful; see the notes after them.", "structure": {"cell": {"a": 4.916, "b": 6.769, "c": 8.079, "alpha": 93.91, "beta": 92.62, "gamma": 105.58}, "sites": [["Mg", "1a", -0.0154, 0.0006, 0.0021], ["Fe", "1a", 0.7456, 0.4897, 0.167], ["V", "1a", 0.8001, 0.0647, 0.6184], ["P", "1a", 0.1629, 0.2612, 0.3144], ["P", "1a", 0.2011, 0.8564, 0.4038], ["P", "1a", 0.411, 0.3142, 0.8084], ["P", "1a", 0.4507, 0.7447, 0.9122], ["O", "1a", 0.0217, 0.2739, 0.4727], ["O", "1a", 0.0386, 0.8854, 0.5531], ["O", "1a", 0.0689, 0.6561, 0.2994], ["O", "1a", 0.1046, 0.1817, 0.807], ["O", "1a", 0.1708, 0.0246, 0.2708], ["O", "1a", 0.1747, 0.7821, 0.9522], ["O", "1a", 0.3929, 0.5426, 0.7886], ["O", "1a", 0.4648, 0.3964, 0.3187], ["O", "1a", 0.5146, 0.8975, 0.4448], ["O", "1a", 0.5466, 0.3085, 0.9801], ["O", "1a", 0.5737, 0.259, 0.6681], ["O", "1a", 0.6369, 0.7233, 0.0668], ["O", "1a", 0.645, 0.9147, 0.825], ["O", "1a", 0.9812, 0.2751, 0.1564]], "relaxed_in": "r²SCAN+U (U = 2.5 eV on Fe and 1 eV on V)", "starting_structure": "a calculated one from the Alexandria database", "slab": {"atoms": 63, "thickness_A": 15.8, "surface_cell": {"a": 4.92, "b": 10.18, "gamma": 77.6}}}, "values": {"mean_surface_energy_J_per_m2": null, "ionisation_energy_eV": null, "electron_affinity_eV": null}, "ground_state": {"method": "r²SCAN+U", "program": "dft", "energy_above_hull_meV_per_atom": 30, "magnetic_order": "ferrimagnetic", "kind_of_order_is_decided_in_this_method": false}, "notes_on_the_results": {"notes": ["Those differ slightly, which adds to the error of any difference between the runs, and can by itself fail a check.", "As cut, the slab has an electric field inside, from a polar cut or from charge that passes between its sides, and it wasn't relaxed. Another termination of this face needn't have one. Such a field tilts a slab's levels, and makes its energy depend on its thickness. So its figures are unreliable, and none is given as a value.", "The remaining notes are on the crystal's structure and ground state.", "The magnetic order is undecided, since the lowest states are too close to rank with confidence."], "on_the_method": {"known_error": "None applies, since it gives no value."}}, "run_times": {"this_property": ["The learned potential PET-OMat, first guess at the structure, which DFT may not use (21 atoms): 51 s on 4 vCPUs (AMD EPYC).", "The learned potential PET-OMat, screening and relaxations of candidate slabs, 5 runs (at most 96 atoms): from 2.0 min (1 face) to 13 min (13 faces) on 16 vCPUs, summing to 24 min.", "r²SCAN+U single point, 16 runs (spin-polarised): from 10 s (21 atoms, 50 k-points) to 15 min (105 atoms, 55 k-points, cell with vacuum) on 16 vCPUs, summing to 73 min.", "r²SCAN+U relaxation in a fixed cell, 6 runs (spin-polarised): from 31 s (21 atoms, 45 k-points, 7 steps) to 3.4 min (42 atoms, 12 k-points, cell with vacuum, 16 steps) on 16 vCPUs, summing to 13 min.", "r²SCAN+U single point, with its SCF unconverged, 3 runs (spin-polarised, cell with vacuum): from 72 min (63 atoms, 77 k-points) to 2.7 h (105 atoms, 48 k-points) on 32 vCPUs (Intel Xeon), summing to 6.1 h.", "r²SCAN+U single point, with its SCF unconverged (105 atoms, 9 k-points, spin-polarised, cell with vacuum): 22 min on 16 vCPUs (AMD EPYC).", "r²SCAN+U single point, 2 runs (spin-polarised, cell with vacuum): 2.4 h (105 atoms, 9 k-points) and 5.3 h (63 atoms, 77 k-points) on 32 vCPUs (Intel Xeon).", "r²SCAN+U single point, out of memory (105 atoms, 48 k-points, spin-polarised, cell with vacuum): 27 s on 32 vCPUs (Intel Xeon).", "r²SCAN+U single point with band energies (21 atoms, 30 k-points, bands at 1 k-point, spin-polarised): 10 s on 16 vCPUs (AMD EPYC).", "HSE06 single point with band energies (21 atoms, 30 k-points, bands at 4 k-points, spin-polarised): 65 s on 16 vCPUs (AMD EPYC).", "Together these used 481 vCPU-hours.", "These runs were for 5 cuts of its faces together."]}}